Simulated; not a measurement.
{"about": "The threshold displacement energy is the least kinetic energy that one atom of a crystal has to be given for a defect to be left behind. It decides which ions and electrons damage the crystal in plasma etching, ion implantation and electron microscopy, and it depends strongly on the direction of the kick.", "case": "B, bonded to 4 N, in BN (zinc blende structure), kicked in one direction (random direction 5, along [0.27 −0.77 1], 48° from pointing at a bonded neighbour)", "series": ["Displacing B, bonded to 4 N, in BN (zinc blende structure), as the kick's direction (indexed in cubic axes) changes", "Displacing an atom A, bonded to 4 X, in crystals AX of the zinc blende structure, with the kick's direction fixed (random direction 5, along [0.27 −0.77 1], 48° from pointing at a bonded neighbour), as the crystal changes"], "method": "Born–Oppenheimer molecular dynamics in r²SCAN, in VASP (plane waves to 400 eV, the PAW files B_GW, N_GW_new, the Γ point alone, no spin, and Gaussian smearing of 0.1 eV), in a cell of 184 atoms at the lattice constants of r²SCAN. One atom of the relaxed crystal is given the kick, and our own velocity Verlet integrator moves the atoms on VASP's forces. Friction on the half of the atoms that lie farthest from the kick stands in for the rest of the crystal. A trajectory ends once every atom is back on a site of its own element, though not necessarily its first one, or once the damage has stopped changing. What is left is then relaxed, and counts as damage if an atom is still out of place and the cell lies over 0.5 eV above the perfect one. The kick is raised in strides of 20%, or more while no atom gets far, and the first stride that leaves damage is halved. Where an atom first went over 1.8 bonds and came back, at under two thirds of the threshold, the kicks 9.5% on either side are tried too.", "limits": "The nuclei are classical and start at rest, with no thermal or zero-point motion, which would blur the threshold. The electrons stay in their lowest state without spin, so excited states and doping play no part. The cell as a whole is neutral, though a vacancy and an interstitial in it can take opposite charges. Damage counts as lasting if it's still there at the end, however small the barrier to its healing, so much of it may not survive at room temperature. A stronger kick doesn't always leave more damage, and a narrow window of damage can be missed between the kicks that were tried, or below them.", "tests_of_the_method": "The cell's size, the friction and the rules for ending a trajectory were tested without DFT, on 180 thresholds in eight classical models of Si, diamond, SiC, GaN, CdTe, quartz and MgO, against longer runs in cells of about 4,000 atoms with no friction, and with the damage relaxed in both. Of the thresholds for any damage, 60% were the same and 86% within 20%, but 8% differed by over a factor of 1.5, and those for a vacancy and an interstitial did about as well. In the same models a search in steps of 9.5% found a lower window of damage in a tenth of the cases, a median 30% lower. The PAW files' errors at short range are from two free atoms' energy in r²SCAN, in VASP at 400 eV, less that with all electrons, in PySCF. Of 24 relaxed vacancy–interstitial pairs that were drawn at random (in Al2O3, AlN, GaAs, Ge, MgO, Si3N4, SiC, SiGe, SiO2), and run for 0.5 ps at about 250 K, 24 lasted. ", "lab_check": "In tetrahedral semiconductors this method passed its check against measurements. It sets r²SCAN's least threshold for a vacancy and an interstitial, over 10 to 16 directions, against one study's least threshold for each atom, as measured by irradiation with electrons: Si in Si, 10.4 against 12.9 eV (−19%, Loferski and Rappaport, Phys. Rev. 111, 432 (1958)); Ge in Ge, 9.52 against 14.5 eV (−34%, Loferski and Rappaport, Phys. Rev. 111, 432 (1958)); C in diamond, 31.1 against 35 eV (−11%, Phys. Rev. B 14, 3690 (1976)); C in SiC (3C), 18 against 21 eV (−14%, Limoge, C. R. Physique 9, 370 (2008)); As in GaAs, 10.4 against 10 eV (+4%, Barry et al., IEEE Trans. Nucl. Sci. 37, 1726 (1990)); P in InP, 10.4 against 8 eV (+30%, Massarani and Bourgoin, Phys. Rev. B 34, 2470 (1986)); Ga in GaN, 23.7 against 19 eV (+25%, IEEE Trans. Nucl. Sci. (2002)). The median error is 19%, against a pass mark of 25%. Of the 13 pairs whose measured values differ by a factor of 1.5 or more, 11 are in the right order, against a mark of 80%, and the error in their log ratios is 32% of those ratios' size, against a mark of 50%. Our rule for an empty site was changed after InP's first results had been seen. That is 7 of the 14 atoms that were planned, and the rest were left out for their cost and their little use in chips. Indium in InP wasn't among them, as its two measurements disagree (3 to 4 eV, and 6.7), but our 10.4 eV is at least 55% over both, and with 6.7 the pairs' order would just miss its mark. Our damage may be among any element and has to last only a picosecond or less, whereas a measurement is put down to one element, and sees only defects that last far longer.", "crystal_in_r²SCAN": {"name": "BN (zinc blende structure)", "axes_in_which_directions_are_indexed_Å": {"a": [3.609, 0.0, 0.0], "b": [0.0, 3.609, 0.0], "c": [0.0, 0.0, 3.609]}, "volume_per_atom_Å³": 5.88, "masses_Da": {"B": 10.81, "N": 14.01}, "shortest_distance_between_the_supercell's_images_Å": 11.1, "the_struck_atom's_bonds_Å": {"N": [1.56, 1.56, 1.56, 1.56]}, "the_struck_atom's_Bader_charge": 2.19, "mean_Bader_charges": {"B": 2.19, "N": -2.19}}, "direction": {"name": "random direction 5, along [0.27 −0.77 1], 48° from pointing at a bonded neighbour", "unit_vector": [0.209, -0.595, 0.777], "atoms_near_its_line": [{"element": "N", "ahead_Å": 0.35, "aside_Å": 1.52}, {"element": "N", "ahead_Å": 1.05, "aside_Å": 1.16}, {"element": "B", "ahead_Å": 2.47, "aside_Å": 0.63}, {"element": "N", "ahead_Å": 2.83, "aside_Å": 0.98}, {"element": "B", "ahead_Å": 4.25, "aside_Å": 1.21}, {"element": "B", "ahead_Å": 4.95, "aside_Å": 1.25}]}, "threshold_displacement_energy_in_r²SCAN": {"for_any_lasting_damage": {"eV": 112.0, "between_eV": [106.0, 117.0]}, "for_a_vacancy_and_an_interstitial": {"eV": 112.0, "between_eV": [106.0, 117.0]}, "about": "Each is the middle of the two kicks that it lies between. The second needs an empty site: one that is left over when as many sites as possible are each given an atom of their own, within 0.8 of their shortest bond, or 0.65 for an atom of another element that has a nearer site. The second is usually sought up to three times the first, or 153 eV. The first also counts switched bonds and swapped atoms, if they cost over 0.5 eV. Either counts damage among any of the crystal's elements, and not only the struck one."}, "kicks_tried_in_r²SCAN": [{"kick_eV": 11.9, "outcome": "no damage: the crystal healed", "farthest_move_of_the_struck_atom_Å": 1.3, "most_kinetic_energy_of_another_atom_eV": 1.6, "fs": 50, "steps": 38, "drift_in_energy_as_percent_of_the_kick": -0.2}, {"kick_eV": 14.3, "outcome": "no damage: the crystal healed", "farthest_move_of_the_struck_atom_Å": 1.5, "most_kinetic_energy_of_another_atom_eV": 1.6, "fs": 54, "steps": 43, "drift_in_energy_as_percent_of_the_kick": 0.2}, {"kick_eV": 17.2, "outcome": "no damage: the crystal healed", "farthest_move_of_the_struck_atom_Å": 1.72, "most_kinetic_energy_of_another_atom_eV": 1.8, "fs": 59, "steps": 47, "drift_in_energy_as_percent_of_the_kick": -0.4}, {"kick_eV": 20.6, "outcome": "no damage: the crystal healed", "farthest_move_of_the_struck_atom_Å": 1.95, "most_kinetic_energy_of_another_atom_eV": 4.1, "fs": 79, "steps": 62, "drift_in_energy_as_percent_of_the_kick": -0.1}, {"kick_eV": 24.8, "outcome": "no damage: the crystal healed", "farthest_move_of_the_struck_atom_Å": 2.41, "most_kinetic_energy_of_another_atom_eV": 2.2, "fs": 107, "steps": 75, "drift_in_energy_as_percent_of_the_kick": -0.4}, {"kick_eV": 27.1, "outcome": "no damage: the crystal healed", "farthest_move_of_the_struck_atom_Å": 2.74, "most_kinetic_energy_of_another_atom_eV": 5.0, "fs": 172, "steps": 105, "drift_in_energy_as_percent_of_the_kick": -0.2}, {"kick_eV": 29.7, "outcome": "no damage: the crystal healed", "farthest_move_of_the_struck_atom_Å": 3.24, "most_kinetic_energy_of_another_atom_eV": 3.2, "fs": 196, "steps": 117, "drift_in_energy_as_percent_of_the_kick": -0.5}, {"kick_eV": 32.6, "outcome": "no damage: the crystal healed", "farthest_move_of_the_struck_atom_Å": 3.35, "most_kinetic_energy_of_another_atom_eV": 3.9, "fs": 157, "steps": 103, "drift_in_energy_as_percent_of_the_kick": -0.4}, {"kick_eV": 35.7, "outcome": "no damage: the crystal healed", "farthest_move_of_the_struck_atom_Å": 3.44, "most_kinetic_energy_of_another_atom_eV": 4.5, "fs": 155, "steps": 103, "drift_in_energy_as_percent_of_the_kick": -0.7}, {"kick_eV": 42.8, "outcome": "no damage: the crystal healed", "farthest_move_of_the_struck_atom_Å": 3.55, "most_kinetic_energy_of_another_atom_eV": 6.1, "fs": 121, "steps": 97, "drift_in_energy_as_percent_of_the_kick": -0.4}, {"kick_eV": 51.4, "outcome": "no damage: the crystal healed", "farthest_move_of_the_struck_atom_Å": 3.64, "most_kinetic_energy_of_another_atom_eV": 8.1, "fs": 102, "steps": 96, "drift_in_energy_as_percent_of_the_kick": -0.2}, {"kick_eV": 61.6, "outcome": "no damage: the crystal healed", "farthest_move_of_the_struck_atom_Å": 3.72, "most_kinetic_energy_of_another_atom_eV": 10.3, "fs": 102, "steps": 103, "drift_in_energy_as_percent_of_the_kick": -0.2}, {"kick_eV": 74.0, "outcome": "no damage: the crystal healed, after 2 B atoms had changed places", "farthest_move_of_the_struck_atom_Å": 3.84, "most_kinetic_energy_of_another_atom_eV": 14.3, "fs": 97, "steps": 107, "drift_in_energy_as_percent_of_the_kick": -0.3}, {"kick_eV": 88.7, "outcome": "no damage: the crystal healed, after 2 B atoms had changed places", "farthest_move_of_the_struck_atom_Å": 4.04, "most_kinetic_energy_of_another_atom_eV": 22.6, "fs": 139, "steps": 135, "drift_in_energy_as_percent_of_the_kick": -0.4}, {"kick_eV": 106.0, "outcome": "no damage: the crystal healed, after 2 B atoms had changed places", "farthest_move_of_the_struck_atom_Å": 6.18, "most_kinetic_energy_of_another_atom_eV": 24.2, "fs": 172, "steps": 166, "drift_in_energy_as_percent_of_the_kick": -0.3}, {"kick_eV": 117.0, "outcome": "damage (empty sites: 1 B; atoms between sites or sharing one: 1 B)", "farthest_move_of_the_struck_atom_Å": 7.12, "most_kinetic_energy_of_another_atom_eV": 20.6, "stored_energy_eV": 15.5, "fs": 253, "steps": 188, "drift_in_energy_as_percent_of_the_kick": -0.9}, {"kick_eV": 128.0, "outcome": "damage (empty sites: 1 B; atoms between sites or sharing one: 1 B)", "farthest_move_of_the_struck_atom_Å": 7.09, "most_kinetic_energy_of_another_atom_eV": 20.1, "stored_energy_eV": 15.5, "fs": 238, "steps": 189, "drift_in_energy_as_percent_of_the_kick": -0.6}], "course_of_the_weakest_damaging_kick_in_r²SCAN": {"kick_eV": 117.0, "columns": ["fs", "the struck atom's distance from its site, Å", "its kinetic energy, eV", "the cell's potential energy, eV"], "rows": [[1.98, 0.89, 108.35, 8.57], [2.99, 1.33, 102.23, 14.27], [4.57, 1.97, 79.74, 32.88], [6.99, 2.76, 57.22, 34.05], [10.09, 3.69, 52.65, 35.92], [15.13, 4.77, 24.66, 44.2], [23.05, 6.07, 11.79, 75.62], [34.4, 6.9, 3.19, 83.57], [51.1, 7.02, 0.33, 68.53], [76.34, 6.46, 1.25, 61.29], [114.18, 6.53, 0.51, 51.7], [172.81, 6.5, 0.43, 44.11]], "highest_potential_energy": {"eV": 83.57, "as_percent_of_the_kick": 71, "fs": 34.4, "the_struck_atom's_distance_from_its_site_Å": 6.9}, "most_kinetic_energy_of_another_atom": {"element": "N", "eV": 20.58, "fs": 14.6}, "closest_approaches_Å": {"B–B": 0.93, "B–N": 0.87, "N–N": 1.57}, "error_of_the_PAW_files_for_two_free_atoms_that_close_as_percent_of_the_kick": {"B–B": 0.3, "B–N": 0.1, "N–N": 0.0}}, "what_it_leaves_in_r²SCAN": {"kick_eV": 117.0, "the_struck_atom_ends": "on another site of its own element, 6.6 Å from its start", "empty_sites": [{"element": "B", "from_the_struck_atom's_site_Å": 2.55}], "atoms_out_of_place": 1, "those_atoms": [{"atom": "another B (number 150)", "moved_Å": 1.78, "nearest_site": "N", "from_that_site_Å": 1.54, "from_the_nearest_empty_site_or_its_periodic_image_Å": 5.97, "neighbours_Å": [["N", 1.51], ["N", 1.51], ["N", 1.51], ["N", 1.52], ["B", 1.95], ["B", 1.95], ["B", 1.95], ["B", 1.96]]}], "atoms_that_took_a_like_atom's_site": 2, "stored_energy_eV": 15.5, "stored_as_percent_of_the_kick": 13}, "energies_by_method": {"about": "Single points in VASP, without spin, on the r²SCAN structures from the kick of 117.0 eV, each less the perfect cell's energy in the same method. They show how far the methods agree on the energies behind the threshold, and aren't thresholds themselves.", "potential_energy_of_its_highest_frame": {"r²SCAN": {"eV": 83.57}, "PBEsol": {"eV": 80.44, "percent_over_r²SCAN": -3.7}, "RPBE": {"eV": 81.82, "percent_over_r²SCAN": -2.1}, "HSE06": {"eV": 84.16, "percent_over_r²SCAN": 0.7}, "with_other_settings": {"r²SCAN on four k-points": {"eV": 83.55, "percent_over_r²SCAN": 0.0}, "r²SCAN at 900 eV, with the PAW files B_h_GW, N_h_GW": {"eV": 83.76, "percent_over_r²SCAN": 0.2}}, "the_methods_agree_on_its_sign": true}, "energy_stored_in_the_relaxed_damage": {"r²SCAN": {"eV": 15.5}, "PBEsol": {"eV": 15.44, "percent_over_r²SCAN": -0.4}, "RPBE": {"eV": 15.47, "percent_over_r²SCAN": -0.2}, "HSE06": {"eV": 15.84, "percent_over_r²SCAN": 2.2}, "with_other_settings": {"r²SCAN on four k-points": {"eV": 15.52, "percent_over_r²SCAN": 0.1}, "r²SCAN at 900 eV, with the PAW files B_h_GW, N_h_GW": {"eV": 15.57, "percent_over_r²SCAN": 0.4}}, "the_methods_agree_on_its_sign": true}, "spin": "In r²SCAN, a start from parallel moments on the atoms around the damage finds no lower state with spin."}, "projectiles_from_r²SCAN's_threshold_for_any_damage": {"about": "The least energy with which each could hand a free atom of this element 112.0 eV, in one head-on collision. These aren't a real ion's thresholds: it loses energy on its way in and pushes on several atoms at once, but in a compound can hand on more by way of another element's atom.", "ions_eV": {"H": 359.0, "He": 142.0, "B": 112.0, "F": 121.0, "Ar": 167.0, "As": 254.0, "Xe": 398.0}, "electron_keV": 397.0}, "structures": {"about": "Lengths are in Å, positions are Cartesian, and atoms are counted from 0.", "primitive_cell": {"symbols": ["B", "N"], "cell": [[0.0, 1.8044, 1.8044], [1.8044, 0.0, 1.8044], [1.8044, 1.8044, 0.0]], "positions": [[0.0, 0.0, 0.0], [0.9022, 0.9022, 0.9022]]}, "struck_atom_of_the_primitive_cell": 0, "supercell_in_primitive_vectors": [[5, -2, -3], [3, 3, -2], [4, -2, 2]], "struck_atom_of_the_supercell": {"number": 0, "starts_at": [0.0, 0.0, 0.0]}, "supercell_after_the_kick_of_117.0_eV": {"symbols": ["B", "N", "B", "N", "B", "N", "B", "N", "B", "N", "B", "N", "B", "N", "B", "N", "B", "N", "B", "N", "B", "N", "B", "N", "B", "N", "B", "N", "B", "N", "B", "N", "B", "N", "B", "N", "B", "N", "B", "N", "B", "N", "B", "N", "B", "N", "B", "N", "B", "N", "B", "N", "B", "N", "B", "N", "B", "N", "B", "N", "B", "N", "B", "N", "B", "N", "B", "N", "B", "N", "B", "N", "B", "N", "B", "N", "B", "N", "B", "N", "B", "N", "B", "N", "B", "N", "B", "N", "B", "N", "B", "N", "B", "N", "B", "N", "B", "N", "B", "N", "B", "N", "B", "N", "B", "N", "B", "N", "B", "N", "B", "N", "B", "N", "B", "N", "B", "N", "B", "N", "B", "N", "B", "N", "B", "N", "B", "N", "B", "N", "B", "N", "B", "N", "B", "N", "B", "N", "B", "N", "B", "N", "B", "N", "B", "N", "B", "N", "B", "N", "B", "N", "B", "N", "B", "N", "B", "N", "B", "N", "B", "N", "B", "N", "B", "N", "B", "N", "B", "N", "B", "N", "B", "N", "B", "N", "B", "N", "B", "N", "B", "N", "B", "N"], "cell": [[-9.0221, 3.6089, 5.4133], [1.8044, 1.8044, 10.8266], [0.0, 10.8266, 3.6089]], "positions": [[1.78, -5.24, 3.6], [0.9, 0.9, 0.91], [0.0, 1.78, 1.81], [0.9, 2.7, 2.7], [0.01, 5.41, 1.8], [0.91, 6.29, 2.68], [-1.81, 1.78, 3.58], [-0.9, 2.7, 4.51], [-0.01, 3.6, 3.59], [0.9, 4.51, 4.49], [-0.06, 1.73, 5.34], [0.93, 2.75, 6.36], [-3.6, 3.6, 3.61], [-2.71, 4.51, 4.51], [-1.79, 5.43, 3.62], [-0.89, 6.31, 4.52], [0.04, 7.25, 3.64], [0.98, 8.04, 4.43], [-1.83, 3.61, 5.4], [-0.92, 4.52, 6.31], [-0.01, 5.44, 5.4], [0.89, 6.34, 6.3], [-0.16, 3.62, 7.22], [0.92, 4.51, 8.09], [-5.42, 3.58, 5.44], [-4.52, 4.5, 6.32], [-3.61, 5.41, 5.43], [-2.73, 6.29, 6.32], [-1.77, 7.26, 5.45], [-0.98, 8.05, 6.39], [-0.02, 10.77, 3.68], [0.98, 10.0, 6.39], [-3.63, 3.61, 7.22], [-2.72, 4.51, 8.13], [-1.84, 5.43, 7.23], [-0.91, 6.3, 8.15], [-0.05, 7.28, 7.18], [0.89, 8.13, 8.12], [-1.84, 3.62, 9.03], [-0.91, 4.52, 9.93], [-0.08, 5.48, 9.09], [0.89, 6.32, 9.93], [-0.02, 3.61, 10.85], [0.9, 4.51, 11.73], [-7.22, 5.39, 5.45], [-6.32, 6.31, 6.31], [-5.41, 7.21, 5.41], [-4.51, 8.11, 6.31], [-3.59, 9.02, 5.4], [-2.7, 9.91, 6.3], [-1.77, 10.78, 5.38], [-0.9, 11.72, 6.3], [-7.25, 3.56, 7.26], [-6.3, 4.53, 8.13], [-5.42, 5.41, 7.23], [-4.51, 6.32, 8.13], [-3.61, 7.22, 7.22], [-2.73, 8.11, 8.14], [-1.77, 8.99, 7.17], [-0.9, 9.92, 8.11], [0.02, 10.77, 7.16], [0.91, 11.76, 8.15], [-5.42, 3.61, 9.03], [-4.51, 4.52, 9.94], [-3.62, 5.42, 9.03], [-2.71, 6.32, 9.94], [-1.82, 7.23, 9.02], [-0.91, 8.12, 9.93], [-0.01, 9.02, 9.0], [0.9, 9.92, 9.93], [-3.61, 3.61, 10.84], [-2.71, 4.52, 11.74], [-1.82, 5.42, 10.84], [-0.91, 6.32, 11.74], [-0.01, 7.23, 10.84], [0.9, 8.12, 11.73], [-1.8, 3.6, 12.63], [-0.9, 4.51, 13.53], [0.0, 5.41, 12.64], [0.9, 6.31, 13.53], [-7.22, 7.21, 7.21], [-6.31, 8.11, 8.11], [-5.4, 9.01, 7.2], [-4.5, 9.91, 8.11], [-3.59, 10.81, 7.19], [-2.7, 11.72, 8.11], [-7.22, 5.4, 9.01], [-6.31, 6.32, 9.92], [-5.4, 7.22, 9.0], [-4.51, 8.12, 9.94], [-3.6, 9.02, 9.0], [-2.7, 9.92, 9.92], [-1.8, 10.8, 8.99], [-0.9, 11.73, 9.92], [-5.41, 5.41, 10.83], [-4.5, 6.32, 11.74], [-3.59, 7.23, 10.82], [-2.7, 8.13, 11.73], [-1.8, 9.03, 10.82], [-0.9, 9.93, 11.73], [-0.01, 10.81, 10.82], [0.9, 11.72, 11.73], [-3.59, 5.4, 12.65], [-2.7, 6.32, 13.54], [-1.79, 7.23, 12.64], [-0.9, 8.12, 13.54], [0.01, 9.03, 12.65], [0.91, 9.93, 13.54], [-7.2, 10.81, 7.22], [-6.29, 11.72, 8.09], [-5.39, 12.6, 7.22], [-4.51, 13.53, 8.12], [-7.2, 9.03, 8.99], [-6.28, 9.9, 9.92], [-5.4, 10.82, 9.0], [-4.51, 11.72, 9.91], [-3.61, 12.62, 9.01], [-2.71, 13.53, 9.92], [-7.22, 7.22, 10.68], [-6.34, 8.1, 11.76], [-5.35, 9.09, 10.76], [-4.51, 9.93, 11.72], [-3.6, 10.84, 10.81], [-2.72, 11.73, 11.72], [-1.83, 12.63, 10.81], [-0.93, 13.54, 11.72], [-7.22, 5.27, 12.64], [-6.35, 6.35, 13.51], [-5.27, 7.22, 12.64], [-4.5, 8.13, 13.54], [-3.59, 9.04, 12.63], [-2.7, 9.93, 13.53], [-1.8, 10.84, 12.63], [-0.92, 11.74, 13.5], [-0.02, 12.63, 12.64], [0.88, 13.56, 13.52], [-5.36, 5.33, 14.52], [-4.52, 6.3, 15.34], [-3.59, 7.21, 14.46], [-2.71, 8.11, 15.34], [-1.78, 9.03, 14.45], [-0.9, 9.93, 15.34], [0.04, 10.86, 14.47], [0.83, 11.8, 15.26], [-7.24, 12.58, 9.06], [-6.32, 13.52, 9.93], [-7.25, 10.89, 10.78], [-6.32, 11.74, 11.72], [-5.43, 12.63, 10.82], [-4.52, 13.54, 11.73], [-7.23, 7.24, 12.64], [-6.32, 9.95, 13.53], [-5.42, 10.86, 12.61], [-4.51, 11.73, 13.53], [-3.62, 12.64, 12.63], [-2.72, 13.54, 13.53], [-7.23, 7.22, 14.59], [-6.32, 8.12, 15.35], [-5.41, 9.03, 14.44], [-4.51, 9.92, 15.33], [-3.6, 10.83, 14.43], [-2.71, 11.73, 15.33], [-1.8, 12.64, 14.43], [-0.93, 13.56, 15.33], [-7.26, 12.67, 12.59], [-6.3, 13.54, 13.56], [-7.24, 10.86, 14.43], [-6.32, 11.73, 15.34], [-5.42, 12.64, 14.44], [-4.5, 13.53, 15.35], [-7.23, 9.03, 16.26], [-6.32, 9.92, 17.13], [-5.41, 10.82, 16.24], [-4.5, 11.72, 17.13], [-3.6, 12.62, 16.24], [-2.7, 13.53, 17.13], [-7.22, 14.42, 14.42], [-6.31, 15.33, 15.35], [-7.22, 12.63, 16.24], [-6.31, 13.53, 17.14], [-5.4, 14.41, 16.25], [-4.51, 15.34, 17.15], [-7.21, 14.41, 18.07], [-6.32, 15.33, 18.95]]}}, "run_times": ["r²SCAN relaxation of the crystal's own cell in VASP (2 atoms): 31 s on 16 vCPUs (AMD EPYC).", "r²SCAN relaxation in VASP (184 atoms): 177 s on 32 vCPUs (Intel Xeon).", "a leg of a r²SCAN trajectory in VASP, 24 runs (184 atoms): 208 to 3,739 s each on 32 vCPUs (AMD EPYC, Intel Xeon).", "r²SCAN relaxation after a trajectory, in VASP, 2 runs (184 atoms): 371 to 769 s each on 32 vCPUs (AMD EPYC).", "single points in VASP (r²SCAN, PBEsol, RPBE), 3 runs (184 atoms): 93 to 159 s each on 32 vCPUs (AMD EPYC, Intel Xeon).", "single point in VASP (r²SCAN), 7 runs (184 atoms): 124 to 326 s each on 32 vCPUs (AMD EPYC, Intel Xeon).", "single points in VASP (r²SCAN, HSE06), 3 runs (184 atoms): 466 to 483 s each on 32 vCPUs (AMD EPYC).", "r²SCAN single point in VASP, with Bader's charges by critic2 (184 atoms): 85 s on 32 vCPUs (AMD EPYC)."]}